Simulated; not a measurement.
{"formula": "V3Ir", "space_group": "Pm-3n", "property": "the elastic constants, and the bulk, shear and Young's moduli, in a hybrid", "method": {"name": "small strains in a hybrid, starting from the crystal as relaxed in PBE0", "program": "dft", "run_in": "PBE0", "as_run": ["The DFT code strained the relaxed crystal in PBE0. Its stresses are corrected for a coarse k-mesh by runs of r²SCAN. r²SCAN has next to no gap there, so that correction is rough. With unscreened exchange a metal's shear constants may be further off."], "in_general": "The crystal is strained slightly along each independent direction, in the hybrid that relaxed it and its own magnetic order. Each cell's atoms are relaxed on a coarse k-mesh, and r²SCAN's change of stress on a fine one corrects for that, except in a magnetic or correlated insulator, or where a strain nearly closes r²SCAN's gap. The moduli are Hill's means at 0 K. The DFT code relaxes the crystal and each strained cell's atoms, and gives the stresses. Our own scripts combine them and fit the constants."}, "caution": "Some of these results are doubtful; see the notes after them.", "structure": {"cell": {"a": 4.73}, "sites": [["V", "6c", 0.25, 0, 0.5], ["Ir", "2a", 0, 0, 0]], "relaxed_in": "PBE0", "starting_structure": "a measured one from the Crystallography Open Database"}, "values": {"bulk_modulus_in_GPa": 279, "shear_modulus_in_GPa": 163, "Young's_modulus_in_GPa": 409}, "notes_on_the_results": {"notes": ["The DFT code strained the relaxed crystal in PBE0. Its stresses are corrected for a coarse k-mesh by runs of r²SCAN. r²SCAN has next to no gap there, so that correction is rough. With unscreened exchange a metal's shear constants may be further off.", "Elastic constants in GPa (atoms relaxed under strains of about 2%): C₁₁ = 565, C₁₂ = 136, C₄₄ = 135.", "A polycrystal, by Hill's mean: bulk modulus 279 GPa, shear modulus 163 GPa, Young's modulus 409 GPa, Poisson's ratio 0.26.", "With 256 k-points on the coarse mesh in place of 108, the bulk and shear moduli are 279 and 162 GPa, and single strains' stiffnesses move by up to 1%.", "Held at the hybrid's lattice and not its own, and with its atoms relaxed, r²SCAN gives a bulk modulus of 276 GPa and a shear modulus of 140 GPa."], "on_the_method": {"caveats": ["With 256 k-points on the coarse mesh in place of 108, the bulk and shear moduli are 279 and 162 GPa, and single strains' stiffnesses move by up to 1%."]}}, "run_times": {"this_calculation": ["r²SCAN relaxation in a fixed cell for the elastic constants, 3 runs (8 atoms, 14×14×14 k-mesh): from 5 s (1 step) to 82 s (3 steps) on 16 vCPUs, summing to 2.2 min.", "PBE0 relaxation in a fixed cell for the elastic constants, 2 runs (8 atoms, 108 k-points, 5 steps): 2.2 to 3.2 min each on 16 vCPUs.", "r²SCAN single point for the elastic constants, 4 runs (8 atoms): from 6 s (108 k-points) to 11 s (256 k-points) on 4 vCPUs (Intel Xeon), summing to 34 s.", "r²SCAN single point for the elastic constants, 2 runs (8 atoms, 14×14×14 k-mesh): 13 to 17 s each on 16 vCPUs.", "PBE0 single point for the elastic constants, 2 runs (8 atoms, 256 k-points): 75 s to 2.3 min each on 16 vCPUs (AMD EPYC).", "Together these used 3.2 vCPU-hours."]}}